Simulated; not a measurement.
{"formula": "Pt7InAs2", "space_group": "I4/mmm", "property": "relaxed structure and formation energy", "method": {"name": "r²SCAN", "program": "our DFT code", "known_error": "On compounds other than oxides and halides in our tests, it missed measured formation enthalpies by 0.06 eV per atom and volumes by 1.6% on average. Its competing phases and elements may have used any of our builds. Put on one zero, their energies agreed within 0.13 meV per atom in nine of ten, but about one magnetic run in fifty ended in another state."}, "notes": ["A learned potential took the relaxation's first steps, and DFT finished it. No distortion of lower symmetry was looked for, except any that an order of spins or orbitals brings, so the crystal may be unstable against one.", "The values with spin–orbit coupling rest on a further run, with no atom moved. All the others leave it out. In our tests on six compounds, our DFT code and VASP differed by 0.01 eV per atom on average in the coupling's effect on the formation energy.", "The hull is built from a list of measured and predicted phases of these elements, in the same method. Most of those were relaxed by a learned potential and then loosely by DFT, which in a few left the potential's cell as it was.", "In our tests the cohesive energies of 22 transition metals missed by 0.4 eV per atom on average, and a compound carries its elements' errors in proportion.", "The states at the Fermi level are averaged over about 0.1 eV.", "A label such as Pt1 counts that element's sites, in the structure's order.", "Our list of phases has no other structure of this formula, so none was compared."], "values": {"formation_energy_eV_per_atom": -0.317, "energy_above_hull_meV_per_atom": 57, "cohesive_energy_eV_per_atom": 5.11, "band_gap_eV": 0.0, "states_at_fermi_level_per_eV_per_atom": 0.28, "unenhanced_sommerfeld_coefficient_mJ_per_K2_per_mol_of_atoms": 0.66, "density_g_per_cm3": 16.25, "volume_Å3_per_atom": 16.66, "magnetic_order": "none", "formation_energy_with_spin_orbit_eV_per_atom": -0.272, "band_gap_with_spin_orbit_eV": 0.0, "states_at_fermi_level_with_spin_orbit_per_eV_per_atom": 0.29, "dimensions_of_bonding": 3, "is_polar": false, "nearest_neighbours_Å": {"Pt–As": 2.52, "Pt–In": 2.81}, "neighbours": {"Pt1": "4 In at 2.81 Å and 8 Pt at 2.87 Å [cuboctahedron]", "Pt2": "4 As at 2.59 Å and 6 Pt (4 at 2.81 and 2 at 3.22 Å) [PtAs₄ tetrahedron, angles 100 to 114°]", "Pt3": "2 As at 2.52 Å (104° apart), 7 Pt (4 at 2.81, 2 at 2.87 and 1 at 3.22 Å) and 2 In at 2.87 Å", "In": "12 Pt (4 at 2.81 and 8 at 2.87 Å) [cuboctahedron]", "As": "8 Pt (4 at 2.52 and 4 at 2.59 Å) [AsPt₈ cube]"}, "shortest_distances_of_other_pairs_Å": {"In–In": 3.97}, "lowest_mixture_of_other_formulas": [{"formula": "Pt5InAs", "space_group": "P4/mmm", "share_of_atoms": 0.7, "formation_energy_eV_per_atom": -0.402, "structure_is_from": "the Materials Project"}, {"formula": "Pt5As2", "space_group": "C2/c", "share_of_atoms": 0.263, "formation_energy_eV_per_atom": -0.269, "structure_is_by_analogy": true}, {"formula": "PtAs2", "space_group": "Pa-3", "share_of_atoms": 0.037, "formation_energy_eV_per_atom": -0.592, "structure_is_from": "the Materials Project"}], "energy_above_that_mixture_meV_per_atom": 57}, "structure": {"cell": {"a": 3.969, "c": 21.147}, "sites": [["Pt", "2a", 0, 0, 0], ["Pt", "4d", 0, 0.5, 0.25], ["Pt", "8g", 0, 0.5, 0.0979], ["In", "2b", 0, 0, 0.5], ["As", "4e", 0, 0, 0.1714]], "relaxed_in": "r²SCAN", "before_relaxation": {"source": "a calculated one from the Alexandria database", "space_group": "I4/mmm", "cell": {"a": 4.012, "c": 21.223}, "sites": [["Pt", "2a", 0, 0, 0], ["Pt", "4d", 0, 0.5, 0.25], ["Pt", "8g", 0, 0.5, 0.0983], ["In", "2b", 0, 0, 0.5], ["As", "4e", 0, 0, 0.1717]]}}, "repeats": [{"of": "relaxation and ground state", "report": ["VASP relaxed Pt₇InAs₂ again in r²SCAN, from our DFT code's structure but with its own starting spins, with VASP's own PAW files and energies of the elements. Our DFT code's values are in brackets.", "It has space group I4/mmm, with a = 3.969 Å (3.969 Å), c = 21.139 Å (21.147 Å), and no atom shifted by more than 0.004 Å within the cell.", "Formation energy: −0.323 eV per atom (−0.317).", "Volume: 16.65 Å³ per atom (16.66).", "Gap: 0.00 eV (0.00)."], "run_times": {"this_calculation": ["The learned potential PET-OMat, finite-difference Hessian to precondition DFT's relaxation, 2 runs (10 atoms): 9 to 11 s each on 4 vCPUs (AMD EPYC)."]}}], "notes_on_the_results": {"notes": ["Through its 4 As, Pt2 shares edges with 6 Pt, and corners with 16 Pt (Pt–As–Pt 100 to 178°). Through its 2 As, Pt3 shares an edge with 1 Pt, and corners with 12 Pt (Pt–As–Pt 68 to 178°). That count leaves out In.", "The formation energy is relative to fcc Pt, tetragonal In and black As (not its usual form).", "No lower state came from starting with parallel spins."]}, "run_times": {"relaxation_and_ground_state": ["The learned potential PET-MAD, first guess at the structure, which DFT may not use (10 atoms): 10 s on 4 vCPUs (Intel Xeon).", "Our DFT code, r²SCAN single point, 5 runs (10 atoms): from 5 s (243 k-points, light settings) to 13 s (675 k-points) on 4 vCPUs (AMD EPYC), summing to 49 s.", "Our DFT code, r²SCAN relaxation (10 atoms, 256 k-points, 5 steps): 7 s on 16 vCPUs (AMD EPYC).", "Our DFT code, r²SCAN single point with band energies (10 atoms, 256 k-points, bands at 157 k-points): 11 s on 16 vCPUs (AMD EPYC).", "Our DFT code, r²SCAN single point with density of states (10 atoms, 144 k-points, 1,152-point k-mesh for the density of states): 19 s on 4 vCPUs (AMD EPYC).", "Our DFT code, r²SCAN+SOC single point with density of states (10 atoms, 144 k-points, 1,152-point k-mesh for the density of states): 22 s on 16 vCPUs (AMD EPYC).", "Together these used 16 vCPU-minutes."]}}